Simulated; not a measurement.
{"formula": "Y3CoO6", "space_group": "Cmc2_1", "property": "effective masses", "method": {"name": "r²SCAN+U without spin–orbit coupling or phonons, as the bare bands' conductivity masses, averaged over each edge's carriers at 300 K", "program": "The DFT code and BoltzTraP2 26.3.1"}, "notes": ["A carrier's mass is the harmonic mean over directions.", "The distance to the next band is the least at one k-point, among the states within 0.1 eV of the edge.", "A density-of-states mass is that of one band with both spins which would hold as many carriers.", "The moments are held in their order, which a real crystal may have lost at 300 K. Another order, even of nearly the same energy, can halve or double a heavy mass.", "Values are capped at 50 mₑ. A heavier mass is only rough, and the interpolation's noise can make it far too light.", "These masses can depend strongly on the U, and with the same U two codes differed by a quarter in one of our tests. Real carriers in such a crystal may hop as small polarons, which are left out.", "Coordinates of k are in the reciprocal axes of the conventional cell.", "The remaining notes are on the crystal's structure and ground state.", "In our tests on oxides, the gap in r²SCAN with a U missed measured ones by 0.5 eV on average, and was about as often too wide as too narrow.", "r²SCAN+U can choose the wrong magnetic order, or give one to a crystal that really has none."], "caution": "Some of these results are doubtful; see the notes after them.", "structure": {"cell": {"a": 8.851, "b": 11.069, "c": 5.413}, "sites": [["Y", "4a", 0, 0.1025, 0], ["Y", "8b", 0.1964, 0.3918, 0.0504], ["Co", "4a", 0, 0.3142, 0.579], ["O", "4a", 0, 0.2841, 0.2483], ["O", "4a", 0, 0.4589, 0.7486], ["O", "8b", 0.1567, 0.2368, 0.766], ["O", "8b", 0.1606, 0.017, 0.2767]], "relaxed_in": "r²SCAN+U (U = 2.3 eV on Co)", "starting_structure": "a calculated one from the Alexandria database"}, "values": {"electron_mass_mₑ": 47, "electron_masses_by_direction_mₑ": {"along c": 28, "along a": "over 50", "along b": "over 50"}, "electron_density_of_states_mass_mₑ": 24, "effective_density_of_conduction_states_at_300_K_per_cm3": 2.9e+21, "conduction_bottom_at": "near k = (0, 0, 0.25)", "distance_to_the_next_conduction_band_of_its_spin_eV": 0.0, "distance_to_the_conduction_bottom_of_the_other_spin_eV": 2.72, "hole_mass_mₑ": 3.6, "hole_masses_by_direction_mₑ": {"along c": 1.9, "along b": 5.5, "along a": 8.1}, "hole_density_of_states_mass_mₑ": 2.7, "effective_density_of_valence_states_at_300_K_per_cm3": 1.1e+20, "valence_top_at": "zone-boundary point k = (0, 1, 0)", "distance_to_the_next_valence_band_of_its_spin_eV": 0.0, "distance_to_the_valence_top_of_the_other_spin_eV": 0.18}, "ground_state": {"method": "r²SCAN+U", "program": "dft", "energy_above_hull_meV_per_atom": 33, "magnetic_order": "ferromagnetic"}, "notes_on_the_results": {"notes": ["Electrons, whose edge lies at a point near k = (0, 0, 0.25): 27.9 mₑ along c, 63 along a and 79 along b, with a harmonic mean of 46.6. Their density-of-states mass, that of one band with both spins which would hold as many carriers as all their valleys do, is 23.7 mₑ. At the edge's own wavevector, the next band of its spin lies 0.09 eV higher. Among the states within 0.1 eV of the edge, that vertical distance falls to zero. The other spin's edge lies about 2.72 eV higher.", "The interpolation failed our checks on a uniform k-mesh of 200 points, so these masses are from one of 576, with any finer points near the band edges."], "on_the_method": {"known_error": "We have no test on magnets or on bands as narrow as its electrons' and holes', whose masses depend strongly on the functional and the U, and whose real carriers often hop as small polarons."}}, "run_times": {"this_property": ["r²SCAN+U single point with band energies, 15 runs (20 atoms, 192 k-points, spin-polarised): from 27 s (bands at 1 k-point) to 2.1 min (bands at 397 k-points) on 16 vCPUs (AMD EPYC), summing to 22 min.", "BoltzTraP2, band interpolation and Boltzmann transport (20 atoms, 13 bands, 477 irreducible k-points): 11 s on 4 vCPUs (Intel Xeon).", "BoltzTraP2, band interpolation and Boltzmann transport (20 atoms, 13 bands, 1,817 irreducible k-points): 1.8 min on 32 vCPUs (Intel Xeon).", "Together these used 6.9 vCPU-hours."]}}